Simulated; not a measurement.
{"formula": "Mn7SiO12", "space_group": "I4_1/acd", "property": "the elastic constants, and the bulk, shear and Young's moduli", "method": {"name": "small strains, starting from the crystal as relaxed in revTPSS", "program": "VASP 6.6.1", "run_in": "revTPSS", "as_run": ["VASP strained the relaxed crystal, in revTPSS."], "in_general": "The cell is strained slightly along each independent direction, its atoms are relaxed, and the elastic constants are read from the stresses, in the ground state's own method and magnetic order. The moduli are Hill's means for a dense polycrystal at 0 K. They say how a perfect crystal gives at first, and nothing of when it yields or breaks. Our DFT code, VASP or ABINIT gives the forces and stresses, and our own scripts fit the constants to them. Outside our DFT code they also relax the atoms, and they correct VASP's stress for its cutoff."}, "notes": ["VASP strained the relaxed crystal, in revTPSS."], "structure": {"origin_choice": 2, "cell": {"a": 9.464, "c": 18.651}, "sites": [["Mn", "8b", 0, 0.25, 0.125], ["Mn", "16c", 0, 0, 0], ["Mn", "16e", 0.0351, 0, 0.25], ["Mn", "16f", 0.2314, 0.4814, 0.125], ["Si", "8a", 0, 0.25, 0.375], ["O", "32g", 0.0741, 0.1307, 0.9257], ["O", "32g", 0.0988, 0.1018, 0.6937], ["O", "32g", 0.1468, 0.0702, 0.0565]], "relaxed_in": "revTPSS", "starting_structure": "a measured one from the Crystallography Open Database"}, "values": {"bulk_modulus_in_GPa": null, "shear_modulus_in_GPa": null, "Young's_modulus_in_GPa": null}, "notes_on_the_results": {"notes": ["Stiffness: no result. A strained cell's calculation didn't finish."]}, "run_times": {"this_calculation": ["VASP, revTPSS single point (80 atoms, 16 k-points, spin-polarised, light settings): 45 min on 16 vCPUs (Intel Xeon).", "The learned potential PET-OMat, finite-difference Hessian to precondition DFT's relaxation, 2 runs (80 atoms): 83 s each on 4 vCPUs (AMD EPYC).", "VASP, revTPSS relaxation in a fixed cell for the elastic constants, unfinished (80 atoms, 5×5×5 k-mesh, spin-polarised): 5.0 h on 32 vCPUs (Intel Xeon).", "Together these used 172 vCPU-hours."]}}